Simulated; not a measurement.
{"formula": "Ti", "space_group": "P6_3/mmc", "property": "the thermal expansion, the Grüneisen parameter, and the volume and bulk modulus when warm", "method": {"name": "quasi-harmonic phonons, starting from the crystal as relaxed in r²SCAN", "program": "The DFT code; the learned potential PET-OMAD; the learned potential PET-MAD; the learned potential PET-OMat", "settings": {"functional": "PBEsol", "axes": true}, "run_in": "PBEsol", "by_quantity": ["bulk modulus: PBEsol, Reuss's bound at 300 K, on the crystal relaxed again in that", "Grüneisen parameter: PBEsol, quasi-harmonic to first order, at 300 K, on the crystal relaxed again in that", "heat capacity: PBEsol, quasi-harmonic to first order, at constant pressure, with the electrons' part, if any, at 300 K, on the crystal relaxed again in that", "linear thermal expansion: PBEsol, quasi-harmonic to first order, at 300 K, on the crystal relaxed again in that; a mean over directions", "mean linear thermal expansion: PBEsol, quasi-harmonic to first order, on the crystal relaxed again in that; a mean over directions"], "in_general": "Phonons at a few wavevectors are calculated with the crystal pulled and pushed, after relaxing it in the chosen functional. Grüneisen's relation gives the expansion, at the volume of 0 K. Further anharmonicity and magnetic disorder are left out. For 50 simple crystals at 300 K, PBEsol and r²SCAN were typically 5–10% off measurement, and one time in ten a quarter off (Adachi, 2009; Corruccini and Gniewek, 1961; others). The DFT code gives the forces and stresses. Our own scripts take the compliance and the phonons by finite differences, and sum over the modes. Learned potentials, on structures that they relaxed, usually guide the choice of wavevectors and swelling.", "caveats": ["Learned potentials only chose its wavevectors and screened its stability.", "This first-order formula was chosen here over the full quasi-harmonic one because it matched measured expansions better, and this crystal may have been among those compared."]}, "caution": "Some of these results are doubtful; see the notes after them.", "structure": {"cell": {"a": 2.936, "c": 4.638}, "sites": [["Ti", "2c", "1/3", "2/3", 0.25]], "relaxed_in": "r²SCAN", "starting_structure": "a measured one from the Crystallography Open Database"}, "values": {"mean_linear_thermal_expansion_at_300_K_by_PBEsol_in_10⁻⁶/K": 7.6, "mean_linear_thermal_expansion_from_300_to_1000_K_by_PBEsol_in_10⁻⁶/K": 8.3, "mean_Grüneisen_parameter_at_300_K_by_PBEsol": 1.13, "thermal_pressure_coefficient_at_300_K_by_PBEsol_in_MPa/K": 2.69, "Reuss_bulk_modulus_at_300_K_by_PBEsol_in_GPa": "115.9 (and 118.6 at 0 K without vibrations)", "heat_capacity_at_constant_pressure_at_300_K_by_PBEsol_in_J/(K·mol_of_atoms)": 24.3, "volume_at_300_K_with_vibrations_by_PBEsol_in_Å³_per_atom": "16.86 (and 16.72 without them)", "mean_linear_thermal_expansion_at_300_K_in_the_full_quasi-harmonic_approximation_by_PBEsol_in_10⁻⁶/K": 7.8, "share_of_the_positive_part_of_the_expansion_at_300_K_that_modes_with_a_negative_Grüneisen_parameter_cancel_by_PBEsol_in_%": 0, "thermal_expansion_along_a_at_300_K_by_PBEsol_in_10⁻⁶/K": 9.8, "thermal_expansion_along_b_at_300_K_by_PBEsol_in_10⁻⁶/K": 9.8, "thermal_expansion_along_c_at_300_K_by_PBEsol_in_10⁻⁶/K": 3.2, "lowest_thermal_expansion_in_any_direction_at_300_K_by_PBEsol_in_10⁻⁶/K": 3.2, "highest_thermal_expansion_in_any_direction_at_300_K_by_PBEsol_in_10⁻⁶/K": 9.8}, "notes_on_the_results": {"notes": ["Thermal expansion, quasi-harmonic to first order, in the DFT code with PBEsol, after relaxing the crystal again in that method, to 16.72 Å³ per atom. The phonons are frozen waves at 36 special wavevectors, in supercells of up to 24 atoms, with the crystal pulled and pushed by up to 0.8%. As a check, a set that samples the zone more coarsely (14 special wavevectors, in supercells of up to 12 atoms) gives a mean coefficient of 7.6 × 10⁻⁶/K and a mean Grüneisen parameter of 1.13. Along an axis the two sets differ by up to 0.7. Both sets were chosen by the learned potentials PET-OMAD and PET-MAD, which give 6.1 and 6.0 × 10⁻⁶/K for the mean coefficient, on structures that the potentials relaxed and DFT didn't.", "At 300 K the mean linear coefficient is 7.6 × 10⁻⁶/K: 9.8 across c and 3.2 along c. The mean coefficient is 4.3 at 100 K, 6.9 at 200 K, 8.0 at 400 K, 8.2 at 500 K, 8.4 at 700 K, 8.7 at 1000 K and 9.0 at 1300 K, and averages 8.3 from 300 to 1000 K. The modes and the stiffness are kept as at 0 K, so a real crystal's coefficient usually rises further when hot.", "At 300 K the coefficient is the mean Grüneisen parameter, 1.13, times the heat capacity, 2.38 J/(K cm³), over three times the bulk modulus, 117.4 GPa by Reuss's bound, all at the volume that zero-point motion gives at 0 K. The first two multiply to the thermal pressure coefficient, by which the pressure rises at fixed volume: 2.69 MPa/K. The full quasi-harmonic approximation, which lets the crystal soften as it swells and here, as a simplification, takes each frequency as a straight line in the strain, gives 7.8 × 10⁻⁶/K, which is no surer.", "The lowest third of the modes, at 110 cm⁻¹ on average, have a Grüneisen parameter of 0.66, and add 1.5 × 10⁻⁶/K to the mean coefficient. For the middle third (187 cm⁻¹) those are 1.25 and 2.7, and for the highest (240 cm⁻¹) 1.52 and 3.2. In the coarser set of wavevectors the parameters differ from these by up to 0.02, and the frequencies by up to 1%. The electrons add 0.2 × 10⁻⁶/K to the mean coefficient. Modes with a negative Grüneisen parameter cancel under 1% of what the rest adds. In the coarser set that share is 1%.", "If the cell were held, the thermal pressure would grow by 2.90 across c and 2.23 along c, in MPa/K. The compliances that turn that into strain, at the volume of 0 K, are S₁₁ + S₁₂ = 4.99, S₁₃ = −2.07 and S₃₃ = 6.84 per TPa.", "Zero-point motion changes the static crystal's volume by +0.34%, and warming to 300 K by a further +0.45%, which makes 16.86 Å³ per atom. That takes the bulk modulus from the static crystal's 118.6 GPa to 115.9. The heat capacity at 300 K is 24.1 J/(K·mol of atoms) at constant volume, and 24.3 at constant pressure. Of each, 0.8 is the electrons'.", "The calculated modes' frequencies follow, in cm⁻¹ at the volume of 0 K, with each one's Grüneisen parameter under an even pressure in brackets. At q = (1/12, 0, 0), which stands for 1.4% of the zone: 29 (0.01), 31 (−0.01), 65 (1.20), 132 (−0.16), 141 (0.07), 199 (3.01). At q = (1/12, 0, 1/4), which stands for 2.8% of the zone: 58 (−0.10), 65 (0.45), 120 (−0.26), 124 (1.12), 128 (0.09), 206 (2.14). At q = (1/12, 0, 1/2), which stands for 1.4% of the zone: 2 × 95 (−0.19), 2 × 101 (0.12), 2 × 196 (1.47). At q = (1/4, 0, 0), which stands for 1.4% of the zone: 75 (0.35), 88 (0.51), 174 (1.48), 191 (0.66), 203 (2.54), 219 (1.20). At q = (1/4, 0, 1/4), which stands for 2.8% of the zone: 97 (0.47), 116 (0.62), 174 (0.62), 184 (1.47), 197 (1.26), 227 (1.74). At q = (1/4, 0, 1/2), which stands for 1.4% of the zone: 2 × 140 (0.59), 2 × 148 (0.97), 2 × 231 (1.44). At q = (5/12, 0, 0), which stands for 1.4% of the zone: 92 (−0.02), 111 (0.73), 215 (1.80), 224 (0.91), 225 (1.90), 247 (1.77). At q = (5/12, 0, 1/4), which stands for 2.8% of the zone: 117 (0.38), 144 (0.72), 204 (1.45), 211 (0.94), 234 (1.84), 252 (1.77). At q = (5/12, 0, 1/2), which stands for 1.4% of the zone: 2 × 170 (0.80), 2 × 170 (1.17), 2 × 260 (1.64). At q = (1/12, 1/12, 0), which stands for 1.4% of the zone: 55 (0.21), 62 (0.72), 101 (1.12), 158 (0.41), 170 (0.58), 196 (2.89). At q = (1/12, 1/12, 1/4), which stands for 2.8% of the zone: 78 (0.52), 78 (0.42), 139 (0.50), 150 (1.02), 154 (0.58), 210 (2.01). At q = (1/12, 1/12, 1/2), which stands for 1.4% of the zone: 2 × 107 (0.23), 2 × 123 (0.54), 2 × 205 (1.39). At q = (1/6, 1/12, 0), which stands for 2.8% of the zone: 81 (0.41), 88 (0.69), 142 (1.17), 189 (0.81), 200 (2.70), 204 (1.00). At q = (1/6, 1/12, 1/4), which stands for 5.6% of the zone: 92 (0.47), 107 (0.67), 165 (0.79), 181 (1.18), 182 (1.11), 221 (1.81). At q = (1/6, 1/12, 1/2), which stands for 2.8% of the zone: 2 × 121 (0.62), 2 × 152 (0.80), 2 × 223 (1.40). At q = (1/4, 1/12, 0), which stands for 2.8% of the zone: 99 (0.59), 101 (0.58), 178 (1.32), 207 (2.32), 215 (1.07), 230 (1.34). At q = (1/4, 1/12, 1/4), which stands for 5.6% of the zone: 103 (0.53), 134 (0.75), 181 (1.12), 204 (1.10), 210 (1.46), 236 (1.72). At q = (1/4, 1/12, 1/2), which stands for 2.8% of the zone: 2 × 132 (0.84), 2 × 177 (0.94), 2 × 241 (1.49). At q = (1/3, 1/12, 0), which stands for 2.8% of the zone: 106 (0.55), 113 (0.74), 203 (1.44), 212 (1.89), 229 (1.41), 247 (1.53). At q = (1/3, 1/12, 1/4), which stands for 5.6% of the zone: 107 (0.55), 153 (0.79), 186 (1.26), 221 (1.12), 229 (1.72), 247 (1.75). At q = (1/3, 1/12, 1/2), which stands for 2.8% of the zone: 2 × 138 (0.94), 2 × 195 (1.03), 2 × 255 (1.59). At q = (5/12, 1/12, 0), which stands for 2.8% of the zone: 111 (0.51), 116 (0.84), 213 (1.67), 218 (1.32), 232 (1.81), 256 (1.59). At q = (5/12, 1/12, 1/4), which stands for 5.6% of the zone: 109 (0.50), 163 (0.77), 186 (1.25), 229 (1.15), 236 (1.90), 255 (1.76). At q = (5/12, 1/12, 1/2), which stands for 2.8% of the zone: 2 × 141 (1.01), 2 × 203 (1.06), 2 × 263 (1.65). At q = (1/4, 1/6, 0), which stands for 2.8% of the zone: 116 (0.73), 139 (1.04), 175 (1.42), 208 (1.99), 230 (1.46), 245 (1.31). At q = (1/4, 1/6, 1/4), which stands for 5.6% of the zone: 104 (0.69), 145 (1.07), 195 (1.20), 214 (1.31), 232 (1.40), 242 (1.71). At q = (1/4, 1/6, 1/2), which stands for 2.8% of the zone: 2 × 116 (0.96), 2 × 210 (1.08), 2 × 249 (1.54). At q = (5/12, 1/6, 0), which stands for 1.4% of the zone: 130 (0.93), 144 (1.03), 206 (1.57), 207 (1.47), 231 (1.70), 270 (1.50). At q = (5/12, 1/6, 1/4), which stands for 2.8% of the zone: 103 (0.69), 161 (1.25), 194 (0.97), 238 (1.78), 240 (1.35), 261 (1.61). At q = (5/12, 1/6, 1/2), which stands for 1.4% of the zone: 2 × 108 (1.05), 2 × 228 (1.14), 2 × 262 (1.61). At q = (1/4, 1/4, 0), which stands for 1.4% of the zone: 131 (0.83), 172 (1.13), 176 (1.65), 203 (1.69), 230 (1.52), 266 (1.41). At q = (1/4, 1/4, 1/4), which stands for 2.8% of the zone: 105 (0.80), 140 (1.18), 216 (1.13), 219 (1.46), 242 (1.72), 255 (1.41). At q = (1/4, 1/4, 1/2), which stands for 1.4% of the zone: 2 × 96 (1.07), 2 × 233 (1.19), 2 × 255 (1.54). At q = (1/3, 1/4, 0), which stands for 2.8% of the zone: 147 (1.06), 175 (1.41), 195 (1.51), 195 (1.55), 226 (1.42), 278 (1.48). At q = (1/3, 1/4, 1/4), which stands for 5.6% of the zone: 105 (0.88), 136 (1.22), 217 (1.15), 234 (1.53), 242 (1.60), 267 (1.45). At q = (1/3, 1/4, 1/2), which stands for 2.8% of the zone: 2 × 82 (1.12), 2 × 243 (1.24), 2 × 260 (1.52). Here q is in the reciprocal axes of the conventional cell.", "In DFT the crystal is stable at the wavevectors that were calculated, near the volume that zero-point motion gives it, and hasn't been tested elsewhere. The electrons are smeared by 0.25 eV, which can hide an instability that comes from states near the Fermi level. The crystal is stable throughout the zone in the learned potentials PET-OMAD, PET-MAD and PET-OMat, on structures that the potentials relaxed and DFT didn't. In a metal the axes are much less sure than their mean. Left out are defects, melting and other changes of phase, and any anharmonicity beyond the modes' shift with strain. In our test the first-order coefficient in plain PBEsol was 12% too low for Ti, and 14% for Cu."], "on_the_method": {"caveats": ["The crystal is stable throughout the zone in the learned potentials PET-OMAD, PET-MAD and PET-OMat, on structures that the potentials relaxed and DFT didn't. In a metal the axes are much less sure than their mean. Left out are defects, melting and other changes of phase, and any anharmonicity beyond the modes' shift with strain. In our test the first-order coefficient in plain PBEsol was 12% too low for Ti, and 14% for Cu."]}}, "run_times": {"this_calculation": ["PBEsol single point, 123 runs: from 1 s (2 atoms, 320 k-points) to 50 s (12 atoms, 168 k-points) on 4 vCPUs, summing to 39 min.", "PBEsol single point, 232 runs (24 atoms): from 10 s (64 k-points) to 52 s (96 k-points) on 16 vCPUs, summing to 68 min.", "PBEsol relaxation, 2 runs (2 atoms): 5 s (3,179 k-points, 5 steps) and 7 s (7,935 k-points, 4 steps) on 4 vCPUs (AMD EPYC).", "The learned potential PET-OMAD, relaxation, and quasi-harmonic phonons in supercells (2-atom unit cell): 35 s on 4 vCPUs (AMD EPYC).", "The learned potential PET-MAD, relaxation, and quasi-harmonic phonons in supercells (2-atom unit cell): 41 s on 4 vCPUs (AMD EPYC).", "The learned potential PET-OMat, relaxation, and quasi-harmonic phonons in supercells (2-atom unit cell): 34 s on 4 vCPUs (AMD EPYC).", "Together these used 21 vCPU-hours."]}}